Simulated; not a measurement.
{"formula": "Sc6VBi2", "space_group": "P-62m", "property": "plasma frequency and Fermi velocity", "method": {"name": "r²SCAN", "program": "The DFT code and BoltzTraP2 26.3.1", "known_error": "In our tests on 28 metals, its plasma frequencies missed the measured ones by 13% in the median and were mostly too high, most of all in the magnets Fe and FeSn, at 1.7 and 2.6 times the measured."}, "notes": ["BoltzTraP2 interpolated the bands from 228 irreducible k-points. The sums over the Fermi surface are at 300 K, without spin–orbit coupling. The plasma frequency is Drude's, unscreened. All electrons are taken to have one mean free path λ, which isn't calculated. Correlations that make electrons heavier are left out.", "These are the figures of the magnetic order that is given, and can change much with that order.", "The remaining notes are on the crystal's structure and ground state.", "r²SCAN can give a metal moments that are too large, or that the real one lacks, and can choose the wrong order."], "structure": {"cell": {"a": 7.791, "c": 4.088}, "sites": [["Sc", "3f", 0.3969, 0, 0], ["Sc", "3g", 0.7618, 0, 0.5], ["V", "1a", 0, 0, 0], ["Bi", "2d", "1/3", "2/3", 0.5]], "relaxed_in": "r²SCAN", "starting_structure": "a calculated one from the Alexandria database"}, "values": {"plasma_frequency_eV": 1.49, "rms_fermi_velocity_1e5_m_per_s": 1.83, "resistivity_times_mean_free_path_1e-16_ohm_m2": 44.5, "lowest_plasma_frequency_eV": 1.03, "highest_plasma_frequency_eV": 2.12, "resistivity_times_mean_free_path_along_best_axis_1e-16_ohm_m2": 22.9, "resistivity_times_mean_free_path_along_worst_axis_1e-16_ohm_m2": 84.6, "spin_polarisation_of_current_percent": 23}, "ground_state": {"method": "r²SCAN", "program": "dft", "energy_above_hull_meV_per_atom": 14, "magnetic_order": "ferrimagnetic"}, "notes_on_the_results": {"notes": ["The plasma frequency is 1.03 eV in the ab plane and 2.12 along c, with a root mean square of 1.49.", "The resistivity times λ is 84.6 × 10⁻¹⁶ Ω m² in the ab plane and 22.9 along c, with a harmonic mean of 44.5.", "The mean plasma frequency is 1.17 eV for the spin of the positive moments and 0.92 eV for the spin of the negative moments, which add in squares. In these sums the two spins have 0.52 and 0.08 states per eV and atom, with root-mean-square velocities of 1.55 and 3.12 × 10⁵ m/s. With one relaxation time, the current's spin polarisation is 23%, in favour of the spin of the positive moments."]}, "run_times": {"this_property": ["r²SCAN single point with band energies, 5 runs (9 atoms, 588 k-points, spin-polarised): from 21 s (bands at 49 k-points) to 57 s (bands at 320 k-points) on 16 vCPUs (AMD EPYC), summing to 3.2 min.", "BoltzTraP2, band interpolation and Boltzmann transport, 3 runs (9 atoms, 11 bands): from 3 s (228 irreducible k-points) to 5 s (108 irreducible k-points) on 4 vCPUs (AMD EPYC), summing to 12 s.", "Together these used 52 vCPU-minutes."]}}